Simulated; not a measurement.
{"formula": "AgP2O6", "space_group": "Cmcm", "property": "refractive index and optical absorption", "method": {"name": "r²SCAN by independent particles, moved to HSE06's gap, without excitons, local fields, phonons or spin–orbit coupling", "program": "dft", "known_error": "We have no test on magnets, and in our tests on 54 other crystals with direct gaps over 1.2 eV, it missed the refractive index measured below the gap by 3% on average."}, "notes": ["The onsets share the error of HSE06's gap. We have no test on such magnets, and in our tests on 44 magnetic insulators of 3d metals HSE06 missed the measured gap by 0.7 eV on average.", "The remaining notes are on the crystal's structure and ground state.", "r²SCAN can choose the wrong magnetic order, or give one to a crystal that really has none."], "caution": "Some of these results are doubtful; see the notes after them.", "values": {"refractive_index_at_long_wavelengths": 2.11, "electronic_permittivity": 4.43, "refractive_index_at_589_nm": 2.75, "refractive_index_at_589_nm_by_polarisation": {"along a": 3.26, "along b": 3.06, "along c": 1.62}, "birefringence_at_long_wavelengths": 0.762, "birefringence_at_589_nm": 1.64, "abbe_number": null, "onset_of_direct_absorption_at_1_per_μm_eV": 2.46, "onset_above_band_gap_eV": 0.04, "onset_of_direct_absorption_at_10_per_μm_eV": 2.46, "direct_absorption_at_589_nm_per_μm": 0, "efficiency_of_an_ideal_solar_cell_0.5_μm_thick_by_direct_absorption_percent": 13.0}, "structure": {"cell": {"a": 10.102, "b": 9.009, "c": 4.985}, "sites": [["Ag", "4c", 0, 0.115, 0.25], ["P", "8g", 0.2176, 0.4134, 0.25], ["O", "8e", 0.3452, 0, 0], ["O", "8g", 0.1346, 0.9259, 0.25], ["O", "8g", 0.1655, 0.2589, 0.25]], "relaxed_in": "r²SCAN", "starting_structure": "a calculated one from the Open Quantum Materials Database"}, "ground_state": {"method": "r²SCAN", "program": "dft", "energy_above_hull_meV_per_atom": 0, "magnetic_order": "antiferromagnetic"}, "notes_on_the_results": {"notes": ["Every transition is moved up by 1.51 eV, which makes the least direct gap 2.46 eV, as in HSE06. The band gap in HSE06 is 2.42 eV, and without phonons nothing is absorbed between the two.", "The transition across r²SCAN's least direct gap is forbidden or nearly so: its Kane energy 2|p|²/m is under 0.01 eV. No transition at that point up to 3.0 eV higher has a mean Kane energy of 1 eV. But absorption is strong just above that gap, so the transition across the least direct gap doesn't describe the edge.", "Some polarisation reaches 1 per μm at 2.46 eV, and at 3.10 eV all of them do, a spread of 0.64 eV. By axis, it is first reached at 2.46 eV along a, 2.46 eV along b and 3.10 eV along c.", "Up to 9 eV, the mean ε₂, smoothed, has peaks of 17 at 2.5 eV, 2.2 at 3.6 eV, 0.41 at 5.4 eV and 0.42 at 7.1 eV.", "The mean index rises by 0.7522 from 656 to 486 nm, for an Abbe number of 2.3, which doesn't count, since the crystal absorbs at or near those wavelengths.", "Sunlight (AM1.5G) offers 7.3 mA/cm² above the band gap of 2.42 eV, of which a film 500 nm thick on a mirror, with no reflection at its front, absorbs 6.7. With only the radiative loss of a perfect absorber with that gap, a film's efficiency would be 13.0%. That is as uncertain as the absorption near the edge.", "The shift exceeds the gap that it corrects, so the strength of the absorption near the edge is uncertain. Where that absorption is strong, the index is uncertain too, even at long wavelengths. In a magnet one shift for all transitions is crude, and those within an ion's own shell, which colour many such crystals, are missing.", "The remaining notes are on the crystal's structure and ground state.", "The crystal's relaxation began in space group C2/c with 18 atoms in the primitive cell, and ended within 0.03 Å of the higher symmetry of space group Cmcm.", "Without a U, the gap in r²SCAN of a compound with moments on an open d shell can be several times too narrow."]}, "run_times": {"this_property": ["HSE06 single point with band energies (36 atoms, 20 k-points, bands at 8 k-points, spin-polarised): 2.0 min on 16 vCPUs (AMD EPYC).", "r²SCAN single point with independent-particle optics, 2 runs (36 atoms, 90 k-points, spin-polarised): 73 s (1 k-point for the optics, 45 empty bands) and 34 min (101 empty bands) on 16 vCPUs (AMD EPYC).", "Together these used 9.9 vCPU-hours."]}}